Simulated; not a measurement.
{"formula": "Ca2GaAl3", "space_group": "R-3m", "property": "orbital make-up of the electronic states", "method": {"name": "r²SCAN, with Löwdin's projections of the states", "program": "our DFT code", "known_error": "In our tests on 61 crystals, our DFT code and VASP agreed within 0.05 eV on a centre and 1 point on a share nine times in ten, but another choice of orbitals often changes a share by 10 to 60% of itself, and typically moves a centre by 0.1 eV, or by 0.3 for an early metal's d and 0.7 for a metal's p."}, "notes": ["Our DFT code projects the states on free atoms' orbitals, made orthogonal by Löwdin's method, and our own script averages over energy, so counts and shares are approximate.", "A shell's centre is the mean energy of the middle 80% of its filled states, over all its element's atoms, and its marks are the means around their 10% and 90% points. Its count includes its share of the bonds, so a formally empty shell has one too.", "Energies are from the Fermi level, and states are counted down to −17 eV. A shell may have gaps between its marks, so its centre is a mean and needn't be a level. Weight in a distant band can pull a mark far out, and the centre too.", "Densities of states are of both spins, and are converged to about 5%, except beside narrow peaks and in dips. Those at the Fermi level are averaged over about 0.1 eV, so beside a steep edge they take in its tail.", "The rest of the states lies in shells that aren't named, such as most elements' outer s, or in no orbital, as between the atoms. Most metals' empty p shells aren't projected on, so their neighbours' counts and shares take in part of that weight.", "The empty d shell of Ca is projected on for the shares, and not for the counts.", "The d shell of Ca is wide enough to take in part of the neighbours' states, so its weight at the Fermi level can be too high."], "values": {"filled_shells": {"Ga 4s": {"electrons_per_atom": 1.2, "centre_eV": -6.1, "lower_mark_eV": -8.9, "upper_mark_eV": -1.7}, "Ga 4p": {"electrons_per_atom": 2.7, "centre_eV": -2.71, "lower_mark_eV": -6.6, "upper_mark_eV": -0.5}, "Al 3p": {"electrons_per_atom": 2.5, "centre_eV": -2.89, "lower_mark_eV": -7.1, "upper_mark_eV": -0.5}}, "states_at_the_fermi_level_per_eV_per_atom": 0.41, "mean_states_per_eV_per_atom_in_ranges_from_the_fermi_level": {"−1.5 to 0 eV": 0.45, "−0.3 to 0 eV": 0.52, "0 to 0.3 eV": 0.37, "0 to 1.5 eV": 0.35}, "shares_at_the_fermi_level_percent": {"Al 3p": 39, "Ca 3d": 30, "Ga 4p": 14, "Ga 4s": 2, "the rest": 15}, "states_at_the_fermi_level_per_eV_per_atom_of_its_element": {"Ca 3d": 0.37, "Ga 4s": 0.051, "Ga 4p": 0.34, "Al 3p": 0.32}}, "structure": {"cell": {"a": 5.585, "c": 13.894}, "sites": [["Ca", "6c", 0, 0, 0.3748], ["Ga", "3a", 0, 0, 0], ["Al", "9d", 0.5, 0, 0.5]], "relaxed_in": "r²SCAN", "starting_structure": "a calculated one from the Alexandria database"}, "ground_state": {"method": "r²SCAN", "program": "our DFT code", "energy_above_hull_meV_per_atom": 22, "magnetic_order": "none"}, "notes_on_the_results": {"notes": ["Within 1.5 eV of the Fermi level the density of states, per eV and atom and averaged over about 0.1 eV, is highest (0.57) at −0.25 eV. It stays above half of that from −2.83 to +1.03 eV, which reaches beyond those 1.5 eV. Within 1.5 eV of the Fermi level it is lowest (0.25) at +1.30 eV."]}, "run_times": {"this_property": ["Our DFT code, r²SCAN single point with density of states, 2 runs (6 atoms, 8×8×8 k-mesh, 15×15×15 k-mesh for the density of states): 9 s each on 16 vCPUs (AMD EPYC).", "Of these, the runs added for the analysis of the shells (methods run: r²SCAN) used 2.4 vCPU-minutes.", "Of these, the runs added for the analysis of the Fermi level (methods run: r²SCAN) used 2.4 vCPU-minutes.", "A calculation may also rest on runs that weren't added for it."]}}